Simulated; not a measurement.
{"formula": "La3ScAl2O9", "space_group": "P-3m1", "property": "effective masses", "method": {"name": "r²SCAN without spin–orbit coupling or phonons, as the bare bands' conductivity masses, averaged over each edge's carriers at 300 K", "program": "The DFT code and BoltzTraP2 26.3.1", "known_error": "In our tests against HSE06 with spin–orbit coupling, r²SCAN's mean masses were 8% off for the electrons of 12 semiconductors and 13% off for the holes of nine, which were mostly too light."}, "notes": ["A carrier's mass is the harmonic mean over directions.", "The distance to the next band is the least at one k-point, among the states within 0.1 eV of the edge.", "The remaining notes are on the crystal's structure and ground state.", "The gap in r²SCAN is typically 20 to 30% too narrow, by our tests."], "values": {"electron_mass_mₑ": 0.65, "electron_masses_by_direction_mₑ": {"in the ab plane": 0.67, "along c": 0.61}, "electron_density_of_states_mass_mₑ": 1.0, "effective_density_of_conduction_states_at_300_K_per_cm3": 2.5e+19, "conduction_bottom_at": "Γ", "distance_to_the_next_conduction_band_eV": 0.0, "hole_mass_mₑ": 1.7, "hole_masses_by_direction_mₑ": {"in the ab plane": 1.7, "along c": 1.8}, "hole_density_of_states_mass_mₑ": 6.3, "effective_density_of_valence_states_at_300_K_per_cm3": 4e+20, "valence_top_at": "A", "distance_to_the_next_valence_band_eV": 0.0}, "structure": {"cell": {"a": 5.464, "c": 6.724}, "sites": [["La", "1a", 0, 0, 0], ["La", "2d", "1/3", "2/3", 0.325], ["Sc", "1b", 0, 0, 0.5], ["Al", "2d", "1/3", "2/3", 0.8386], ["O", "3e", 0.5, 0, 0], ["O", "6i", 0.173, 0.827, 0.6782]], "relaxed_in": "r²SCAN", "starting_structure": "a calculated one from the Alexandria database"}, "ground_state": {"method": "r²SCAN", "program": "dft", "energy_above_hull_meV_per_atom": 51, "magnetic_order": "none"}, "notes_on_the_results": {"notes": ["Two bands meet at the conduction bottom, to within 5 meV.", "Two bands meet at the valence top, to within 5 meV."]}, "run_times": {"this_property": ["r²SCAN single point with band energies (15 atoms, 72 k-points, bands at 38 k-points): 10 s on 4 vCPUs (AMD EPYC).", "r²SCAN single point with band energies, 5 runs (15 atoms, 72 k-points): from 6 s (bands at 250 k-points) to 14 s (bands at 320 k-points) on 16 vCPUs (AMD EPYC), summing to 50 s.", "BoltzTraP2, band interpolation and Boltzmann transport (15 atoms, 9 bands, 588 irreducible k-points): 22 s on 4 vCPUs (AMD EPYC).", "Together these used 15 vCPU-minutes."]}}